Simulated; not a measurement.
{"series": "A free film of a compound in the phase polar orthorhombic (Pca2₁) with (001) faces, 6 layers of cations thick, at its crystal's own lattice, with 1 × (O²⁻ added on the polarisation's positive face and O²⁻ taken off on its negative one) in the cell", "what_changes": "the compound", "about": "These values are gathered from the members' own records, and the series may have further members that aren't given here. A pair of members is compared in the methods that have both. The methods disagree on it if two put it in opposite orders, each by more than any stated margin, and it's otherwise too close to tell if one is within that margin. Signs are counted likewise. A percentage is null where the mean size is within the margin. Agreement between methods doesn't show that they're right.", "quantities": [{"quantity": "the film's energy over the compound's usual crystal, in meV per cation", "methods_and_checks": ["Single points, in VASP unless another code is named, on r²SCAN+rVV10 structures that the learned potential PET-MAD searched, at 0 K with static nuclei. One-shot HSE06 is HSE06's energy and levels on r²SCAN+rVV10's orbitals, without self-consistency. It hasn't been checked against measurements. A search with twice the effort, from another seed, found a lower form, by over 0.02 J/m², in 3 of 34 films with an ending or moved ions that keep their phase. The largest gain was 0.09 J/m², or 8% of their mean surface energy. The records give the forms so found, but a film with no such start may have missed as much."], "members": [{"member": "HfO2", "note": "It has left its phase, as it was cut, and its middle fits the monoclinic (P2₁/c) crystal.", "r²SCAN+rVV10": 560.1, "r²SCAN": 489.4, "PBEsol": 468.2, "LDA": 542.4, "one-shot HSE06": 448.7, "HSE06": 447.5}, {"member": "ZrO2", "note": "It has left its phase, as it was cut, and its middle fits the monoclinic (P2₁/c) crystal.", "r²SCAN+rVV10": 512.9, "r²SCAN": 446.0, "PBEsol": 433.6, "LDA": 511.2, "one-shot HSE06": 416.8, "HSE06": 416.9}, {"member": "Hf0.5Zr0.5O2", "note": "It has left its phase, as it was cut, and its middle fits the monoclinic (P2₁/c) crystal.", "r²SCAN+rVV10": 528.8, "r²SCAN": 460.6, "PBEsol": 444.9, "LDA": 520.1, "one-shot HSE06": 427.6, "HSE06": 427.2}], "agreement": {"margin": 3.0, "all methods": {"on_each_member's_sign": {"agree": 3, "disagree": 0}, "on_each_pair's_order": {"agree": 3, "disagree": 0}}, "r²SCAN against r²SCAN+rVV10": {"on_each_member's_sign": {"agree": 3, "disagree": 0}, "on_each_pair's_order": {"agree": 3, "disagree": 0}, "mean_difference": -68.6, "mean_absolute_difference_as_percent_of_the_mean_size": 12.8, "mean_absolute_difference_in_changes_between_members_as_percent_of_their_mean_size": 8.1}, "PBEsol against r²SCAN+rVV10": {"on_each_member's_sign": {"agree": 3, "disagree": 0}, "on_each_pair's_order": {"agree": 3, "disagree": 0}, "mean_difference": -85.0, "mean_absolute_difference_as_percent_of_the_mean_size": 15.9, "mean_absolute_difference_in_changes_between_members_as_percent_of_their_mean_size": 26.7}, "LDA against r²SCAN+rVV10": {"on_each_member's_sign": {"agree": 3, "disagree": 0}, "on_each_pair's_order": {"agree": 3, "disagree": 0}, "mean_difference": -9.37, "mean_absolute_difference_as_percent_of_the_mean_size": 1.8, "mean_absolute_difference_in_changes_between_members_as_percent_of_their_mean_size": 33.9}, "one-shot HSE06 against r²SCAN+rVV10": {"on_each_member's_sign": {"agree": 3, "disagree": 0}, "on_each_pair's_order": {"agree": 3, "disagree": 0}, "mean_difference": -103.0, "mean_absolute_difference_as_percent_of_the_mean_size": 19.3, "mean_absolute_difference_in_changes_between_members_as_percent_of_their_mean_size": 32.4}, "HSE06 against r²SCAN+rVV10": {"on_each_member's_sign": {"agree": 3, "disagree": 0}, "on_each_pair's_order": {"agree": 3, "disagree": 0}, "mean_difference": -103.0, "mean_absolute_difference_as_percent_of_the_mean_size": 19.4, "mean_absolute_difference_in_changes_between_members_as_percent_of_their_mean_size": 35.2}}}, {"quantity": "the film's gap, in eV", "methods_and_checks": ["Single points, in VASP unless another code is named, on r²SCAN+rVV10 structures that the learned potential PET-MAD searched, at 0 K with static nuclei. One-shot HSE06 is HSE06's energy and levels on r²SCAN+rVV10's orbitals, without self-consistency. The crystals' ionisation energies in HSE06, one-shot or self-consistent, against 9 from photoemission on oxides and GaN: 7% off on average (our mark is 10%), and 3 are too large in size; the changes between them are 71% off (mark 50%), and 24 of 27 go the right way. This missed our marks. A search with twice the effort, from another seed, found a lower form, by over 0.02 J/m², in 3 of 34 films with an ending or moved ions that keep their phase. The largest gain was 0.09 J/m², or 8% of their mean surface energy. The records give the forms so found, but a film with no such start may have missed as much. One-shot gaps are wider than self-consistent ones by 10% in TiO2, 32% in CeO2, and within 5% of them in our other compounds that had both."], "members": [{"member": "HfO2", "note": "It has left its phase, as it was cut, and its middle fits the monoclinic (P2₁/c) crystal.", "r²SCAN+rVV10": 4.22, "one-shot HSE06": 5.43, "HSE06": 5.3}, {"member": "ZrO2", "note": "It has left its phase, as it was cut, and its middle fits the monoclinic (P2₁/c) crystal.", "r²SCAN+rVV10": 3.98, "one-shot HSE06": 5.18, "HSE06": 5.06}, {"member": "Hf0.5Zr0.5O2", "note": "It has left its phase, as it was cut, and its middle fits the monoclinic (P2₁/c) crystal.", "r²SCAN+rVV10": 4.11, "one-shot HSE06": 5.33, "HSE06": 5.21}], "agreement": {"margin": 0.05, "all methods": {"on_each_member's_sign": {"agree": 3, "disagree": 0}, "on_each_pair's_order": {"agree": 3, "disagree": 0}}, "one-shot HSE06 against r²SCAN+rVV10": {"on_each_member's_sign": {"agree": 3, "disagree": 0}, "on_each_pair's_order": {"agree": 3, "disagree": 0}, "mean_difference": 1.21, "mean_absolute_difference_as_percent_of_the_mean_size": 29.5, "mean_absolute_difference_in_changes_between_members_as_percent_of_their_mean_size": 8.3}, "HSE06 against r²SCAN+rVV10": {"on_each_member's_sign": {"agree": 3, "disagree": 0}, "on_each_pair's_order": {"agree": 3, "disagree": 0}, "mean_difference": 1.09, "mean_absolute_difference_as_percent_of_the_mean_size": 26.5, "mean_absolute_difference_in_changes_between_members_as_percent_of_their_mean_size": 8.3}}}, {"quantity": "the vacuum's level beside the polarisation's negative face, over that beside its positive one, in eV", "methods_and_checks": ["Single points, in VASP unless another code is named, on r²SCAN+rVV10 structures that the learned potential PET-MAD searched, at 0 K with static nuclei. One-shot HSE06 is HSE06's energy and levels on r²SCAN+rVV10's orbitals, without self-consistency. It hasn't been checked against measurements. A search with twice the effort, from another seed, found a lower form, by over 0.02 J/m², in 3 of 34 films with an ending or moved ions that keep their phase. The largest gain was 0.09 J/m², or 8% of their mean surface energy. The records give the forms so found, but a film with no such start may have missed as much."], "members": [{"member": "HfO2", "note": "It has left its phase, as it was cut, and its middle fits the monoclinic (P2₁/c) crystal.", "r²SCAN+rVV10": 0.0, "r²SCAN": 0.0, "PBEsol": 0.0, "LDA": 0.0}, {"member": "ZrO2", "note": "It has left its phase, as it was cut, and its middle fits the monoclinic (P2₁/c) crystal.", "r²SCAN+rVV10": 0.0, "r²SCAN": 0.0, "PBEsol": 0.0, "LDA": 0.0}, {"member": "Hf0.5Zr0.5O2", "note": "It has left its phase, as it was cut, and its middle fits the monoclinic (P2₁/c) crystal.", "r²SCAN+rVV10": 0.0, "r²SCAN": 0.0, "PBEsol": 0.0, "LDA": 0.0}], "agreement": {"margin": 0.05, "all methods": {"on_each_member's_sign": {"agree": 0, "disagree": 0, "too_close_to_tell": 3}, "on_each_pair's_order": {"agree": 0, "disagree": 0, "too_close_to_tell": 3}}, "r²SCAN against r²SCAN+rVV10": {"on_each_member's_sign": {"agree": 0, "disagree": 0, "too_close_to_tell": 3}, "on_each_pair's_order": {"agree": 0, "disagree": 0, "too_close_to_tell": 3}, "mean_difference": 0.0, "mean_absolute_difference_as_percent_of_the_mean_size": null, "mean_absolute_difference_in_changes_between_members_as_percent_of_their_mean_size": null}, "PBEsol against r²SCAN+rVV10": {"on_each_member's_sign": {"agree": 0, "disagree": 0, "too_close_to_tell": 3}, "on_each_pair's_order": {"agree": 0, "disagree": 0, "too_close_to_tell": 3}, "mean_difference": 0.0, "mean_absolute_difference_as_percent_of_the_mean_size": null, "mean_absolute_difference_in_changes_between_members_as_percent_of_their_mean_size": null}, "LDA against r²SCAN+rVV10": {"on_each_member's_sign": {"agree": 0, "disagree": 0, "too_close_to_tell": 3}, "on_each_pair's_order": {"agree": 0, "disagree": 0, "too_close_to_tell": 3}, "mean_difference": 0.0, "mean_absolute_difference_as_percent_of_the_mean_size": null, "mean_absolute_difference_in_changes_between_members_as_percent_of_their_mean_size": null}}}]}